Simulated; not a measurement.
{"formula": "KPb2IrO6", "space_group": "Pnnm", "property": "altermagnetism and spin splitting", "method": {"name": "r²SCAN", "program": "dft", "known_error": "Its classing of a given order agreed with a second analysis for all 137 antiferromagnets in our tests, so it is as sure as the calculated order and structure."}, "notes": ["These values belong to the calculated collinear order, which may well not be the real one, and another order would have others.", "The values leave out spin–orbit coupling.", "The remaining notes are on the crystal's structure and ground state.", "Without a U, r²SCAN can turn an insulating oxide or halide with moments into a metal.", "The magnetic orders were compared without spin–orbit coupling, which is strong on Ir, and can change which is lowest.", "r²SCAN can give a metal moments that are too large, or that the real one lacks, and can choose the wrong order."], "caution": "The crystal's structure or ground state is in some doubt; see the notes after the results.", "values": {"is_altermagnet": false, "largest_spin_moment_within_a_sphere_μB": 0.62, "best_other_order_less_best_altermagnet_meV_per_magnetic_atom": -4.2}, "structure": {"cell": {"a": 5.674, "b": 6.342, "c": 8.321}, "sites": [["K", "2a", 0, 0, 0], ["Pb", "4f", 0, 0.5, 0.2182], ["Ir", "2b", 0, 0, 0.5], ["O", "4g", 0.2018, 0.3488, 0], ["O", "8h", 0.1402, 0.1752, 0.3356]], "relaxed_in": "r²SCAN", "starting_structure": "a calculated one from the Alexandria database"}, "ground_state": {"method": "r²SCAN", "program": "dft", "energy_above_hull_meV_per_atom": 31, "magnetic_order": "antiferromagnetic"}, "notes_on_the_results": {"notes": ["In the calculated order, spins are parallel out to 5.67 Å, and opposed in half of the Ir–Ir pairs at 5.95 Å and in all at 6.34 Å. The real crystal's pattern can be another.", "It isn't an altermagnet, since a translation takes one spin's atoms to the other's, which makes the two spins' bands the same at every k-point. Of the orders that were searched, the best altermagnet lies 4.2 meV per Ir higher. That compares the best order of each sort on the structure and k-points of the search's rougher runs, and so leaves out what each gains by relaxing.", "The remaining notes are on the crystal's structure and ground state.", "The crystal's relaxation began in space group P2_1/c with 20 atoms in the primitive cell, and ended within 0.03 Å of the higher symmetry of space group Pnnm.", "In its magnetic order, a distortion shifts atoms by up to 0.02 Å, which is averaged out in the structure that is given."]}}